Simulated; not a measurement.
{"formula": "MgZnSe2", "space_group": "P-4m2", "property": "a dopant's or impurity's charge states, levels and formation energy", "of": {"defect": "Mn on Mg's site"}, "series": ["Guests on Mg's site in MgZnSe2 (P-4m2)", "Mn on Mg's site in different crystals"], "results": {"r²SCAN+rVV10": {"method": {"name": "r²SCAN+rVV10 supercell at one k-point, searched from several starting structures in PBEsol, corrected for its size, and set against HSE06's band edges, with the energies of the states that are stable or nearly so from a larger supercell of 96 atoms", "program": "VASP 6.6.1 for the supercells and the alignment of the band edges, and our DFT code for the host's permittivities, gap in HSE06 and competing phases, with our own scripts for the search, the relaxations and the size correction", "known_error": "As it's run here, against 45 measured levels of 3d metals on a site (19 in Si or Ge), this method was 0.21 eV off on average, or 17% of the gap (101% at worst), and mostly too high, where guessing mid-gap is 24% off. Any that it didn't find in the gap (8) count as at its edge. That missed our pass mark, since it often mistook the change from one guest to another. As it's run here, 30 levels of 3d metals were 0.19 eV from measured ones on average, or 22% of their mean depth, and mostly too high. Any that it didn't find in the gap (1) count as at its edge. The tests of the method as it's run here weren't blind: the calculation, and our rules for which values count, were refined after results on those cases had been seen, though nothing was fitted to them. With earlier builds and no larger supercell, a blind test passed our mark on 28 levels of Ti to Cu, nearly all in tetrahedral semiconductors, whose depths were 0.18 eV from measured ones on average (21% of the mean depth), though both in gaps of over 3.5 eV were 0.8 eV too high. Formation energies were checked only for 8 interstitial 3d metals in Si, and were 0.43 eV (16%) from measured ones on average, and mostly too low.", "formation_energies": "They are VASP's, all lowered by 0.02 eV, which is our DFT code's difference from it on single points at a charge of 0, each with its own elements. That is because VASP's PAW files here are lighter."}, "values": {"host_band_gap_in_HSE06_eV": 2.94, "stable_charges": [1, 0], "transition_levels": [{"charges": "+1/0", "above_valence_band_eV": 0.34, "below_conduction_band_eV": 2.6}], "formation_energy_with_fermi_level_at_valence_band_top_eV": {"+3": 0.53, "+2": -0.2, "+1": -0.31, "0": 0.02, "-1": 3.94}, "formation_energy_with_fermi_level_in_mid_gap_eV": 0.02, "growth_for_these_energies": {"favours_the_defect": "most", "chemical_potentials_from_elements_at_0_K_eV": {"Mn": -1.79, "Mg": -2.75}, "in_equilibrium_with": ["the phases into which the crystal would decompose, in its place", "solid MnSe from the Materials Project", "solid MgSe from the Materials Project"]}, "unpaired_electrons": {"+1": 4, "0": 5}, "capture_of_a_carrier": {"charge_before": 1, "captures": "electron", "zero_phonon_line_eV": 2.61, "relaxation_energy_eV": 0.27, "mean_phonon_energy_meV": 25, "huang_rhys_factor": 10.9, "classical_barrier_to_nonradiative_capture_eV": 4.99, "emission_peak_if_radiative_eV": 2.33, "emission_width_at_300_K_eV": 0.29}}, "bader_charges": {"method": "Bader's partition of r²SCAN+rVV10's density in our DFT code, on VASP's structures and spins, in units of e. They are usually much smaller than formal charges.", "by_the_cell's_charge": {"+1": {"guest": 1.17, "atom_that_it_replaces": 1.65, "nearest_neighbours": [{"element": "Se", "count": 4, "mean_charge": -1.03, "in_the_perfect_crystal": -1.25}]}, "0": {"guest": 1.13, "atom_that_it_replaces": 1.65, "nearest_neighbours": [{"element": "Se", "count": 4, "mean_charge": -1.12, "in_the_perfect_crystal": -1.25}]}}}, "second_code": {"method": "Our DFT code repeated the stable states in r²SCAN+rVV10 as single points on VASP's structures and spins, with its own PAW files and its own energies of the elements. It then searched each for a lower electronic state, with the spin free and the atoms held. The structures, the band edges, any change in a larger supercell and any hydrogen-like estimate are taken from the first calculation, so those aren't checked.", "levels_above_valence_band": {"(+1/0)": {"VASP_eV": 0.34, "dft_eV": 0.35, "difference_as_percent_of_the_gap": 0.4}}, "formation_energy_from_the_elements_in_mid_gap": {"VASP_eV": 1.0, "dft_eV": 0.98, "difference_as_percent": -2.1}, "search_by_charge": {"+1": "It found no state more than 0.05 eV lower.", "0": "It found no state more than 0.05 eV lower."}}}, "HSE06": {"method": {"name": "HSE06 supercell at one k-point, with the atoms relaxed from where r²SCAN+rVV10 left them after a search in PBEsol, and corrected for its size, with r²SCAN+rVV10's changes of energy in a larger supercell of 96 atoms", "program": "Our DFT code, after the semilocal runs in VASP 6.6.1, with our own scripts for the search, the relaxations and the size correction", "known_error": "As it's run here, against 45 measured levels of 3d metals on a site (19 in Si or Ge), this method was 0.18 eV off on average, or 16% of the gap (101% at worst), where guessing mid-gap is 24% off. Any that it didn't find in the gap (7) count as at its edge. That missed our pass mark, since it often mistook the change from one guest to another. As it's run here, 30 levels of 3d metals were 0.18 eV from measured ones on average, or 21% of their mean depth. Any that it didn't find in the gap (5) count as at its edge. The tests of the method as it's run here weren't blind: the calculation, and our rules for which values count, were refined after results on those cases had been seen, though nothing was fitted to them."}, "values": {"host_band_gap_eV": 2.94, "stable_charges": [1, 0], "transition_levels": [{"charges": "+1/0", "above_valence_band_eV": 0.01, "below_conduction_band_eV": 2.94}]}}, "DD-RSH-CAM": {"method": {"name": "DD-RSH-CAM supercell at one k-point, with the atoms relaxed from where r²SCAN+rVV10 left them after a search in PBEsol, and corrected for its size, with r²SCAN+rVV10's changes of energy in a larger supercell of 96 atoms", "program": "Our DFT code, after the semilocal runs in VASP 6.6.1, with our own scripts for the search, the relaxations and the size correction", "known_error": "As it's run here, against 42 measured levels of 3d metals on a site (19 in Si or Ge), this method was 0.23 eV off on average, or 19% of the gap (89% at worst), where guessing mid-gap is 24% off. Any that it didn't find in the gap (7) count as at its edge. That missed our pass mark, since it often mistook the change from one guest to another. It gave no value for 3 more. As it's run here, 27 levels of 3d metals were 0.44 eV from measured ones on average, or 51% of their mean depth. We count that as a miss. Any that it didn't find in the gap (7) count as at its edge. It gave no value for 3 more, which may be the harder ones. The tests of the method as it's run here weren't blind: the calculation, and our rules for which values count, were refined after results on those cases had been seen, though nothing was fitted to them."}, "values": {"stable_charges": null, "transition_levels": null}}}, "agreement": "The functionals r²SCAN+rVV10 and HSE06 agree that this defect can turn positive (a donor level), and that it is stable at a charge of +1 and 0. A level counts here however deep it is, and needn't dope the crystal. The defect has no settled list of charges in DD-RSH-CAM. The one level that can be compared is (+1/0): r²SCAN+rVV10 and HSE06 put it 12% and 0% of the way up their gaps, and differ by 12% of the gap. Levels that aren't settled in DD-RSH-CAM are left out of this comparison, and may differ more. These results aren't independent: the hybrids start from r²SCAN+rVV10's structures and spins, or from each other's, and try no other charge, and r²SCAN+rVV10 takes HSE06's band edges.", "formation_energy_from_the_elements_in_mid_gap": {"about": "The guest comes from its element at 0 K, and any atom that it replaces returns to its own, so no compound limits their chemical potentials. The Fermi level is in the middle of HSE06's gap, and each method has its own lowest charge there. The elements have r²SCAN's structures and magnetic orders in each method, but for weak moments and moves worth under 0.05 eV, and any change that r²SCAN found in a larger supercell is added in each. Unless it's noted otherwise, the r²SCAN and rev-vdW-DF2 values are VASP's, shifted by our DFT code's difference from it on single points in r²SCAN. The HSE06 value comes from the same code and supercells as its levels, with no dispersion forces. The rev-vdW-DF2 value comes from single points in VASP on r²SCAN's structures and spins, at each charge within 0.5 eV of the lowest in r²SCAN. HSE06's and rev-vdW-DF2's formation energies haven't been checked against measurements. HSE06's value rests on elemental Mn, and a hybrid is poorly suited to a magnetic metal.", "r²SCAN+rVV10": {"program": "VASP, shifted towards our DFT code", "charge": 0, "energy_eV": 0.98}, "HSE06": {"program": "our DFT code", "charge": 0, "energy_eV": 0.17, "by_charge_with_fermi_level_at_valence_band_top_eV": {"+1": 0.16, "0": 0.17}}, "rev-vdW-DF2": {"program": "VASP, shifted towards our DFT code", "charge": 0, "energy_eV": 1.65}, "agreement": {"on_the_sign": "they agree", "spread_eV": 1.48, "spread_as_percent_of_the_mean_size": 159}}, "explaining_quantities": {"about": "These are for the first supercell, and the charges that came out stable, except those whose energy is only an estimate. Each functional relaxes from the last one's structure, and stops once it's predicted to gain under 8 meV more (16 in r²SCAN, after its first step), so distances may be a few hundredths of an Å off its own minimum, or still the last one's. One k-point can split bonds that should be equal, by as much as 6% for a soft centre in a narrow gap, and so a splitting of that size doesn't show a real distortion. A guest's move off its site may be false too. Orbitals are Kohn–Sham ones at the supercell's one k-point, which misses the band edges, and count from that functional's own valence-band top with no correction for the cell's charge, so they aren't transition levels. The nearest atoms needn't all be bonded.", "host_band_edges_on_r²SCAN+rVV10's_structure_with_the_mean_potentials_aligned": {"r²SCAN+rVV10": {"valence_band_top_eV": 0.0, "conduction_band_bottom_eV": 2.42}, "HSE06": {"valence_band_top_eV": -0.35, "conduction_band_bottom_eV": 2.6}}, "host_static_permittivity_in_r²SCAN_principal_values": [7.8, 8.1, 8.1], "r²SCAN+rVV10": {"moments_and_shares": "within VASP's atomic spheres", "nearest_atoms_of_the_replaced_atom_Å": {"Se": [2.55, 2.55, 2.55, 2.55]}, "by_charge": {"+1": {"nearest_atoms_Å": {"Se": [2.48, 2.48, 2.48, 2.49]}, "guest_off_its_site_Å": 0.02, "largest_move_of_a_host_atom_Å": 0.11, "the_cell's_moment_μB": 4, "moment_on_the_guest_μB": 4.08, "highest_filled_orbital": {"eV": -0.03, "percent_on_the_guest": 22}, "lowest_empty_orbital": {"eV": 0.13, "percent_on_the_guest": 29}}, "0": {"nearest_atoms_Å": {"Se": [2.54, 2.54, 2.54, 2.54]}, "guest_off_its_site_Å": 0.01, "largest_move_of_a_host_atom_Å": 0.02, "the_cell's_moment_μB": 5, "moment_on_the_guest_μB": 4.39, "highest_filled_orbital": {"eV": 0.15, "percent_on_the_guest": 28}, "lowest_empty_orbital": {"eV": 3.23, "percent_on_the_guest": 46}}}}, "HSE06": {"moments_and_shares": "Hirshfeld's and Voronoi's, in our DFT code", "nearest_atoms_of_the_replaced_atom_Å": {"Se": [2.54, 2.54, 2.54, 2.54]}, "by_charge": {"+1": {"nearest_atoms_Å": {"Se": [2.49, 2.49, 2.49, 2.5]}, "guest_off_its_site_Å": 0.01, "largest_move_of_a_host_atom_Å": 0.1, "the_cell's_moment_μB": 4, "moment_on_the_guest_μB": 4.34, "highest_filled_orbital": {"eV": -0.16, "percent_on_the_guest": 8}, "lowest_empty_orbital": {"eV": 0.34, "percent_on_the_guest": 17}}, "0": {"no_atom_moved_in_this_functional": true, "nearest_atoms_Å": {"Se": [2.54, 2.54, 2.54, 2.54]}, "guest_off_its_site_Å": 0.01, "largest_move_of_a_host_atom_Å": 0.02, "the_cell's_moment_μB": 5, "moment_on_the_guest_μB": 4.59, "highest_filled_orbital": {"eV": -0.01, "percent_on_the_guest": 12}, "lowest_empty_orbital": {"eV": 3.92, "percent_on_the_guest": 7}}}}, "DD-RSH-CAM": {"moments_and_shares": "Hirshfeld's and Voronoi's, in our DFT code", "nearest_atoms_of_the_replaced_atom_Å": {"Se": [2.54, 2.54, 2.54, 2.54]}, "by_charge": {"+1": {"is_settled": false, "nearest_atoms_Å": {"Se": [2.53, 2.54, 2.57, 2.58]}, "guest_off_its_site_Å": 0.03, "largest_move_of_a_host_atom_Å": 0.08, "the_cell's_moment_μB": 4, "moment_on_the_guest_μB": 4.65, "highest_filled_orbital": {"eV": -0.24, "percent_on_the_guest": 3}, "lowest_empty_orbital": {"eV": 0.67, "percent_on_the_guest": 8}}, "0": {"is_settled": false, "nearest_atoms_Å": {"Se": [2.57, 2.57, 2.57, 2.57]}, "guest_off_its_site_Å": 0.01, "largest_move_of_a_host_atom_Å": 0.04, "the_cell's_moment_μB": 5, "moment_on_the_guest_μB": 4.74, "highest_filled_orbital": {"eV": -0.13, "percent_on_the_guest": 6}, "lowest_empty_orbital": {"eV": 4.77, "percent_on_the_guest": 2}}}}}, "structure": {"host": {"relaxed_in": "r²SCAN+rVV10", "relaxed_by": "our DFT code", "cell": {"a": 4.081, "c": 5.816}, "sites": [["Mg", "1a", 0, 0, 0], ["Zn", "1c", 0.5, 0.5, 0.5], ["Se", "2g", 0, 0.5, 0.2628]], "starting_structure": "an ordered model of a disordered alloy, made by putting other elements into a structure from the Materials Project or the Crystallography Open Database and relaxing it with the learned potential PET-OMat"}, "defect_in_r²SCAN+rVV10": {"supercell_vectors_Å": [[-4.081, -8.161, -5.816], [4.081, -8.161, 5.816], [-8.161, 4.081, 5.816]], "the_16_nearest_atoms_from_the_guest_by_charge_Å": {"+1": [["Se", 0.07, -1.97, 1.51], ["Se", 1.96, -0.08, -1.51], ["Se", -0.05, 1.95, 1.54], ["Se", -1.96, 0.03, -1.53], ["Mg", -4.04, 0.01, 0.0], ["Mg", 4.05, -0.04, 0.02], ["Mg", 0.01, 4.05, 0.0], ["Mg", 0.0, -4.07, -0.05], ["Zn", 2.0, 2.04, -2.9], ["Zn", -2.05, -2.01, 2.89], ["Zn", 2.07, 1.99, 2.92], ["Zn", -1.99, -2.07, -2.94], ["Zn", -2.02, 2.09, -2.95], ["Zn", 2.12, -2.03, 2.95], ["Zn", -2.11, 2.03, 2.96], ["Zn", 2.03, -2.12, -2.95]], "0": [["Se", 0.01, -2.04, 1.52], ["Se", -2.03, -0.01, -1.53], ["Se", 0.01, 2.03, 1.53], ["Se", 2.03, -0.01, -1.53], ["Mg", -4.06, 0.0, 0.0], ["Mg", 0.01, 4.07, 0.0], ["Mg", 4.07, -0.01, 0.0], ["Mg", 0.0, -4.08, -0.01], ["Zn", -2.04, -2.04, 2.9], ["Zn", -2.04, 2.03, 2.91], ["Zn", -2.03, 2.04, -2.91], ["Zn", 2.05, 2.03, -2.91], ["Zn", 2.06, 2.03, 2.91], ["Zn", 2.05, -2.04, 2.91], ["Zn", -2.03, -2.05, -2.92], ["Zn", 2.04, -2.05, -2.92]]}}}, "notes": {"on all the methods": ["Charges from +3 to −3 were calculated, in a supercell of 48 atoms whose images lie 10.8 Å apart. There, at one mean-value k-point, away from Γ, VASP relaxed 44 defect structures with PBEsol, and then, with r²SCAN+rVV10, the best at each charge that the defect held. A relaxation stops, often at its first step in the second functional, once it is predicted to gain under 4 meV more in the first or 8 meV in the second (16 after its first step), and that gain is counted. One that runs out of steps may have up to 50 meV left. The size correction (after Kumagai and Oba) uses a static permittivity of 7.8 to 8.1 by axis. Of the structures in PBEsol, 12 began from random distortions, at charges of +2, +1 and 0. Where PBEsol left other forms near the best there, the lowest few were relaxed in r²SCAN+rVV10 too. That stage found no clearly lower state that is counted.", "Every value leaves out spin–orbit coupling, which in r²SCAN+rVV10 narrows the host's gap by 0.12 eV (5%).", "The host was relaxed with its symmetry kept. On a coarser k-mesh that both codes took, VASP's gap with the supercell's PAW files differs from our DFT code's in HSE06 by −0.015 eV (−0.5%), and in DD-RSH-CAM by −0.023 eV (−0.6%).", "DD-RSH-CAM's share of exact exchange comes from the electronic permittivity in r²SCAN, and wasn't made self-consistent. Fitted to the screening in the random-phase approximation on r²SCAN's bands, its inverse range is 1.19 Å⁻¹.", "The search can still miss a lower structure. In 91 settled defects of a random sample, twelve further random starting structures at each charge that they held lowered the least energy at some Fermi level by over 0.1 eV in 11, in r²SCAN's first supercell. The median of those falls was 0.4 eV (17% of the gap), and the largest 1.9 eV. Counting unstable charges too, 27 of 424 states fell by over 0.1 eV. This record's values include no such further random structures.", "To scale any error here, 0.1 eV is 3.4% of this crystal's gap in HSE06. The tests and other runs of ours that the methods' notes cite mostly used earlier builds of the programs."], "on r²SCAN+rVV10": ["Aligned by the mean electrostatic potential, HSE06's valence-band top lies 0.35 eV below r²SCAN+rVV10's, and its conduction-band bottom 0.18 eV above r²SCAN+rVV10's, whose gap is 2.42 eV with the supercell's settings. Unless it is said below, a deep level stays put while those edges move, so its depth changes by that edge's shift.", "With r²SCAN+rVV10, VASP also relaxed the states that are stable or nearly so in a larger supercell, of 96 atoms whose images lie 14.2 Å apart, and corrected them likewise. That changed their energies by −0.13 eV at +2, −0.05 eV at +1 and 0.00 eV at 0. The results include those changes, while the structures and the relaxation that follows a capture are the first cell's. Any other charge takes the change of the nearest one that was repeated. Counting from the valence-band top, the first cell alone gave (+1/0) at 0.28 eV.", "At a charge of +1, with four unpaired electrons and 92% of the atoms' spin on one Mn, it has 4 Se at 2.48 Å, where Mg had 4 Se at 2.55 Å. At a charge of 0, with five unpaired electrons and 97% of the atoms' spin on one Mn, it has 4 Se at 2.54 Å, where Mg had 4 Se at 2.55 Å.", "These energies put the crystal 29 meV per atom above its competing phases of other formulas, which is within the functional's error, so it is taken as level with them, which narrows the chemical potentials' range or fixes them.", "At a charge of +1 the defect can capture an electron from the conduction-band bottom, which frees 2.61 eV. The atoms then move, by 2.5 amu^½ Å in mass-weighted distance, and give 0.27 eV to phonons, so the emission peaks at 2.33 eV. Of that relaxation, 0.11 eV is the correction for the cell's size, mostly for the ions' polarisation beyond it. The motion and its forces are only those within the cell. By the forces that set off that motion, the phonons' mean energy is 25 meV, and so the Huang–Rhys factor is 11. That makes the band 0.19 eV wide at half its height in the cold, and 0.29 eV at 300 K. The two states' parabolas cross 5.0 eV up, which is the classical barrier to capture without light. Any error in HSE06's gap passes into these energies. Stiff modes rule the phonons' mean energy, so the Huang–Rhys factor is a lower bound. This isn't the light of a transition within Mn's own d or f shells, which wasn't calculated. In our tests of an earlier version of this method in GaN, emission peaks were 0.15 to 0.9 eV too low, or 4 to 26% of its gap.", "Where Mn has a partly filled d or f shell, its levels are less sure, since r²SCAN misplaces such a shell.", "With the Fermi level at the valence-band top, the formation energy is 8.39 eV at a charge of −2. By these runs that charge is never stable, and in a larger cell the defect may not keep it.", "No formation energy is given at a charge of −3, where the spin that lay lowest in PBEsol had some of its charge in a band, so that the one that was kept may be an excited state.", "With the Fermi level less than 0.31 eV above the valence-band top its energy is below zero, so it would form until it had pushed the Fermi level back.", "At a charge of +3, +2 and −1, where it isn't stable, the last carriers may be the band's own, which only so small a cell holds near the defect. The size correction reaches 1.7 eV in the first supercell, so the energy at a charge of +3 is less sure. The level (+1/0) lies inside r²SCAN's own valence band, and would leave the gap if it moved with that edge to HSE06's. HSE06 often makes so wide a gap too narrow, by a few tenths of an eV or, in the widest, by over 2 eV, so levels may lie further from one edge or both than is given, and one just inside the true gap may be missed. The edges' error also passes into the formation energies of charged states, and of those with a shallow or localised carrier.", "The chemical potentials rest on energies at 0 K in r²SCAN+rVV10, by our DFT code, of the elements, the host and any competing phases, each relaxed within its symmetry and searched for lower magnetic states in small cells. Those phases were picked from lists of known and predicted crystals by earlier calculations and learned potentials' estimates, so one may have been missed. Unmeasured cells that seem to be only the host with a little of the guest weren't counted.", "The formation energy depends only on the difference between the two chemical potentials, and other pairs may give the same.", "Only the nearest neighbours are listed, so longer bonds may be left out."], "on HSE06": ["Our DFT code then relaxed the perfect cell and nine of the defect's structures in HSE06, on the same lattice but without dispersion forces. The perfect cell's atoms moved by up to 0.01 Å, which gained 0.00 eV, and the defect's structures were given the same moves beforehand. The valence-band top and the gap of 2.94 eV are HSE06's by our DFT code for the crystal's own cell, whose atoms were relaxed likewise, but on a k-mesh and with its symmetry kept. That hardly changed the gap.", "At each structure's end our DFT code searched for a lower electronic state, with the net spin free. The atoms were held in that search, so it can miss a state that is lower only once they have moved. At a charge of −2 it found a state 0.10 eV lower, with a net moment of 5.0 μB, which isn't counted, since a carrier is in a band or a wide orbital there, which gains too much by exchange with itself in so small a cell.", "With r²SCAN+rVV10, VASP also relaxed the states that are stable or nearly so in a larger supercell, of 96 atoms whose images lie 14.2 Å apart, and corrected them likewise. That changed their energies by −0.13 eV at +2, −0.05 eV at +1 and 0.00 eV at 0. HSE06 wasn't run in that cell, and its energies at those charges are given the same changes. Any other charge takes the change of the nearest one that was repeated.", "As the Fermi level rises through the gap, the defect's charge goes from +1 to 0. (+1/0) lies 0.01 eV above the valence-band top and 2.94 eV below the conduction-band bottom. No negative state was found to be stable in the gap.", "Counting from the valence-band top, the study from r²SCAN+rVV10's energies, in the same gap, has (+1/0) at 0.34 eV.", "At a charge of +1, with four unpaired electrons and 91% of the atoms' spin on one Mn, it has 4 Se at 2.49 Å, where Mg had 4 Se at 2.55 Å. At a charge of 0, with five unpaired electrons and 92% of the atoms' spin on one Mn, it has 4 Se at 2.54 Å, where Mg had 4 Se at 2.55 Å.", "In HSE06 some of the charge is in a band at a charge of +3 and −3, so those are left out.", "The defect's own relaxation in HSE06 gained 0.03 eV at +2, 0.01 eV at +1, 0.00 eV at 0, 0.00 eV at −1 and 0.01 eV at −2.", "Where Mn has a partly filled d or f shell, its levels are less sure, since its starting structures and spins come from semilocal functionals, and a hybrid too can misplace such a shell.", "The level (+1/0) lies so near the valence-band top that the charge +1 may not be stable. HSE06 often makes so wide a gap too narrow, by a few tenths of an eV or, in the widest, by over 2 eV, so levels may lie further from one edge or both than is given, and one just inside the true gap may be missed.", "Only the nearest neighbours are listed, so longer bonds may be left out."], "on DD-RSH-CAM": ["Our DFT code then relaxed the perfect cell and nine of the defect's structures in DD-RSH-CAM, on the same lattice but without dispersion forces. The perfect cell's atoms moved by up to 0.02 Å, which gained 0.04 eV, and the defect's structures were given the same moves beforehand. The valence-band top and the gap of 3.75 eV are DD-RSH-CAM's by our DFT code for the crystal's own cell, whose atoms were relaxed likewise, but on a k-mesh and with its symmetry kept. That widened the gap by 0.01 eV. DD-RSH-CAM's share of exact exchange falls from 100% at short range to 19% at long range, which is the inverse of the crystal's electronic permittivity, and is half way between at 0.4 Å.", "At each structure's end our DFT code searched for a lower electronic state, with the net spin free. The atoms were held in that search, so it can miss a state that is lower only once they have moved. For the states that count it found none more than 0.03 eV lower.", "With r²SCAN+rVV10, VASP also relaxed the states that are stable or nearly so in a larger supercell, of 96 atoms whose images lie 14.2 Å apart, and corrected them likewise. That changed their energies by −0.13 eV at +2, −0.05 eV at +1 and 0.00 eV at 0. DD-RSH-CAM wasn't run in that cell, and its energies at those charges are given the same changes. Any other charge takes the change of the nearest one that was repeated.", "Its levels in DD-RSH-CAM aren't settled, since at a charge of +1 a carrier has a wide orbital, which in so small a cell gains up to 0.3 eV too much by exchange with itself.", "Counting from the valence-band top, the study from r²SCAN+rVV10's energies, in HSE06's gap of 2.9 eV, has (+1/0) at 0.34 eV. That puts (+1/0) 2.61 eV below HSE06's conduction-band bottom.", "These further numbers aren't settled. By DD-RSH-CAM's own states, at +3, +2, +1, 0, −1, −2 and −3, (+1/0) lies 0.14 eV above the valence-band top. The energy of so spread a hole depends on the cell. At its one k-point, the perfect crystal's highest filled level lies 0.27 eV below the valence-band top, and the hole gains up to 0.33 eV by exchange with itself."]}, "run_times": ["HSE06 single point, with a search for lower states, in our DFT code (48 atoms): 156 s on 8 vCPUs (AMD EPYC).", "HSE06 relaxation, with a search for lower states, in our DFT code, 10 runs (48 atoms): 118 to 1,259 s each on 8 vCPUs (AMD EPYC, Intel Xeon).", "HSE06 band edges of the host in our DFT code, 2 runs (4 atoms): 14 to 16 s each on 16 vCPUs (Intel Xeon).", "HSE06 relaxation of the host's own cell in our DFT code (4 atoms): 27 s on 8 vCPUs (Intel Xeon).", "DD-RSH-CAM single point, with a search for lower states, in our DFT code (48 atoms): 290 s on 8 vCPUs (AMD EPYC).", "DD-RSH-CAM relaxation, with a search for lower states, in our DFT code, 10 runs (48 atoms): 184 to 4,906 s each on 8 vCPUs (AMD EPYC, Intel Xeon).", "DD-RSH-CAM band edges of the host in our DFT code, 2 runs (4 atoms): 7 to 30 s each on 16 vCPUs (AMD EPYC, Intel Xeon).", "DD-RSH-CAM relaxation of the host's own cell in our DFT code (4 atoms): 16 s on 8 vCPUs (Intel Xeon).", "HSE06 single point of a reference in our DFT code, 2 runs (2 to 29 atoms): 19 to 716 s each on 8 vCPUs (AMD EPYC).", "r²SCAN+rVV10 single point, with a search for lower states, in our DFT code, 3 runs (48 atoms): 64 to 362 s each on 8 vCPUs (Intel Xeon).", "r²SCAN+rVV10 single point of a reference in our DFT code, 2 runs (2 to 29 atoms): 14 to 79 s each on 8 vCPUs (AMD EPYC, Intel Xeon)."]}